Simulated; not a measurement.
{"formula": "FeAs4", "space_group": "C222_1", "property": "point defect", "of": {"defect": "Ge on As's site", "site": ["As", "8c", 0.2189, 0.4772, 0.7022]}, "method": {"name": "HSE06 supercell at one k-point, with the atoms held where r²SCAN left them after a search in PBEsol, and corrected for its size", "program": "VASP 6.6.1, with our DFT code for the band gap and the permittivities, and pydefect 0.10.1 for the correction"}, "notes": ["Charges from +1 to −1 were calculated, in a supercell of 60 atoms whose images lie 11.0 Å apart. There, at one mean-value k-point, away from Γ, VASP relaxed nine defect structures with PBEsol, and then, with r²SCAN, the best at each charge that the defect held. A relaxation stops, often at its first step in the second functional, once it is predicted to gain under 4 meV more in the first or 8 meV in the second, and that gain is counted. One that runs out of steps may have up to 50 meV left. The size correction (after Kumagai and Oba) uses a static permittivity of 28 to 33 by axis. Of two sites it is on the one that is lowest at a charge of −1, by 0.23 eV in PBEsol. Its other charges were started only there, and on another site its levels may differ.", "Only the nearest neighbours are listed, so longer bonds may be left out.", "HSE06 may make the gap of a non-magnetic compound of Fe far too wide, as it does pyrite's by over 1 eV, so levels may lie nearer one edge or both than is given.", "The remaining notes are on the crystal's structure and ground state.", "r²SCAN puts the magnetic metals Cr, Fe and Co too low in energy beside many of their compounds, so one that has been made can seem unstable, most of all where that element is among its competing phases."], "caution": "Some of these results are doubtful; see the notes after them.", "values": {"host_band_gap_eV": 1.5}, "structure": {"cell": {"a": 5.389, "b": 10.97, "c": 5.931}, "sites": [["Fe", "4b", 0, 0.1787, 0.25], ["As", "8c", 0.1815, 0.1881, 0.6242], ["As", "8c", 0.2189, 0.4772, 0.7022]], "relaxed_in": "r²SCAN", "starting_structure": "a calculated one from the Alexandria database"}, "ground_state": {"method": "r²SCAN", "program": "our DFT code", "energy_above_hull_meV_per_atom": 30, "magnetic_order": "none"}, "notes_on_the_results": {"notes": ["VASP then ran HSE06 on two of the defect's structures and on the perfect cell, with the atoms held. Those are the states that were stable in r²SCAN or might become so, and the hybrid hasn't tested any other charge. The valence-band top is the perfect cell's highest level, moved by r²SCAN's step from its k-point to the true top, and the gap of 1.5 eV is HSE06's by our DFT code.", "As the Fermi level rises through the gap, the defect's charge goes from 0 to −1. (0/−1) lies 0.92 eV above the valence-band top and 0.57 eV below the conduction-band bottom. No positive state was found to be stable in the gap.", "Counting from the valence-band top, the study from r²SCAN's energies, in the same gap, has (0/−1) shallow, about 0.016 eV from the valence-band top by a hydrogen-like model.", "At a charge of −1, it has 1 Fe at 2.31 Å and 3 As at 2.42 to 2.52 Å, where As had 1 Fe at 2.30 Å and 3 As at 2.43 to 2.59 Å. At a charge of 0, with one unpaired electron and 76% of the atoms' spin on one Fe, it has 1 Fe at 2.31 Å and 3 As at 2.42 to 2.52 Å, where As had 1 Fe at 2.30 Å and 3 As at 2.43 to 2.59 Å.", "At a charge of 0, HSE06 leaves a force of 0.8 eV/Å, net of any in the perfect cell, on an atom, so that state might gain up to some tenths of an eV by relaxing.", "The remaining notes are on the crystal's structure and ground state.", "Another structure of this formula, one built by analogy with a form of FeP₄, in space group C2/c, lies 13 meV per atom below the crystal.", "At its size, the gap in r²SCAN is typically 20 to 40% too narrow, by our tests, and can be under half the real one."], "on_the_method": {"known_error": "Only two deep acceptors' levels were checked, which were 0.06 and 0.13 eV deeper than measured."}}, "run_times": {"this_property": ["Our DFT code, r²SCAN single point (10 atoms, 72 k-points): 19 s on 4 vCPUs (Intel Xeon).", "Our DFT code, HSE06 single point with band energies (10 atoms, 90 k-points, bands at 10 k-points): 3.8 min on 16 vCPUs (Intel Xeon).", "Our DFT code, r²SCAN single point with band energies (10 atoms, 135 k-points, bands at 4 k-points): 19 s on 4 vCPUs (Intel Xeon).", "Our DFT code, r²SCAN DFPT Γ-point phonons, permittivity and Born charges with their ground state (10 atoms, 240 k-points, further k-points of its own for the field's response): 72 s on 16 vCPUs (Intel Xeon).", "pydefect, finite-size charge corrections, 9 runs: 2 to 3 s each on 4 vCPUs (AMD EPYC), summing to 19 s.", "Its runs, timed or not, include those on the perfect crystal, and the semilocal search for the defect's structures."]}}